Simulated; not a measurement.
{"formula": "Y2MgIr2", "space_group": "C2/c", "property": "orbital make-up of the electronic states", "method": {"name": "r²SCAN, with Löwdin's projections of the states", "program": "our DFT code", "known_error": "In our tests on 61 crystals, our DFT code and VASP agreed within 0.05 eV on a centre and 1 point on a share nine times in ten, but another choice of orbitals often changes a share by 10 to 60% of itself, and typically moves a centre by 0.1 eV, or by 0.3 for an early metal's d and 0.7 for a metal's p."}, "notes": ["Our DFT code projects the states on free atoms' orbitals, made orthogonal by Löwdin's method, and our own script averages over energy, so counts and shares are approximate.", "A shell's centre is the mean energy of the middle 80% of its filled states, over all its element's atoms, and its marks are the means around their 10% and 90% points. Its count includes its share of the bonds, so a formally empty shell has one too.", "Energies are from the Fermi level, and states are counted down to −12 eV, or −17 for Y 4d. A shell may have gaps between its marks, so its centre is a mean and needn't be a level. Weight in a distant band can pull a mark far out, and the centre too.", "Densities of states are of both spins, and are converged to about 5%, except beside narrow peaks and in dips. Those at the Fermi level are averaged over about 0.1 eV, so beside a steep edge they take in its tail.", "The rest of the states lies in shells that aren't named, such as most elements' outer s, or in no orbital, as between the atoms. Most metals' empty p shells aren't projected on, so their neighbours' counts and shares take in part of that weight.", "The d shell of Y is wide enough to take in part of the neighbours' states, so its weight in the filled states and at the Fermi level can be too high.", "These states are calculated without spin–orbit coupling, which would split Ir 5d."], "caution": "The crystal's structure or ground state is in some doubt; see the notes after the results.", "structure": {"cell": {"a": 10.204, "b": 5.44, "c": 8.04, "beta": 107.92}, "sites": [["Y", "8f", 0.1456, 0.1538, 0.1469], ["Mg", "4e", 0, 0.6328, 0.25], ["Ir", "8f", 0.1401, 0.3444, 0.5156]], "relaxed_in": "r²SCAN", "starting_structure": "a calculated one from the Alexandria database"}, "values": {"filled_shells": {"Y 4d": {"electrons_per_atom": 2.1, "centre_eV": -2.52, "lower_mark_eV": -4.3, "upper_mark_eV": -0.6}, "Ir 5d": {"electrons_per_atom": 8.2, "centre_eV": -2.63, "lower_mark_eV": -3.9, "upper_mark_eV": -1.2}}, "states_at_the_fermi_level_per_eV_per_atom": 0.36, "mean_states_per_eV_per_atom_in_ranges_from_the_fermi_level": {"−1.5 to 0 eV": 0.63, "−0.3 to 0 eV": 0.37, "0 to 0.3 eV": 0.48, "0 to 1.5 eV": 0.68}, "shares_at_the_fermi_level_percent": {"Y 4d": 43, "Ir 5d": 30, "the rest": 27}, "states_at_the_fermi_level_per_eV_per_atom_of_its_element": {"Y 4d": 0.39, "Ir 5d": 0.27}}, "ground_state": {"method": "r²SCAN", "program": "our DFT code", "energy_above_hull_meV_per_atom": 28, "magnetic_order": "none"}, "notes_on_the_results": {"notes": ["Within 1.5 eV of the Fermi level the density of states, per eV and atom and averaged over about 0.1 eV, is highest (1.09) at −1.05 eV. Within 1.5 eV of the Fermi level it is lowest (0.33) at −0.05 eV.", "The remaining notes are on the crystal's structure and ground state.", "The crystal lies 28 meV per atom above another structure of this formula, one from Alexandria in space group Immm."]}, "run_times": {"this_property": ["Our DFT code, r²SCAN single point with density of states (10 atoms, 320 k-points, 1,764-point k-mesh for the density of states): 28 s on 16 vCPUs (AMD EPYC)."]}}